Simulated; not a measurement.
{"formula": "C18H8O2S2", "space_group": "P2_1/c", "property": "electric field gradients and quadrupole couplings", "method": {"name": "r²SCAN+rVV10", "program": "dft", "known_error": "In our tests on 74 crystals, 83 quadrupole couplings of various elements lay typically 10% from the measured ones, and within 25% four times in five, though small ones can be far off."}, "notes": ["The gradients are for atoms at rest. Vzz is the tensor's principal value of largest size. A coupling is the size of eQVzz/h, for the isotope's tabulated quadrupole moment Q (Stone, IAEA, INDC(NDS)-0833, 2021). A site's number counts its element's sites in the structure's order.", "Our tests had no ²H. Where water or a CH₃, NH₃ or NH₄ group turns, a measured coupling is an average, and can be far smaller."], "caution": "The crystal's structure or ground state is in some doubt; see the notes after the results.", "values": {"sites": {"C1": {"Vzz_1e21_V_per_m2": 2.35, "asymmetry": 0.23}, "C2": {"Vzz_1e21_V_per_m2": 2.34, "asymmetry": 0.21}, "C3": {"Vzz_1e21_V_per_m2": 3.59, "asymmetry": 0.22}, "C4": {"Vzz_1e21_V_per_m2": -2.02, "asymmetry": 0.3}, "C5": {"Vzz_1e21_V_per_m2": -2.24, "asymmetry": 0.18}, "C6": {"Vzz_1e21_V_per_m2": 3.29, "asymmetry": 0.2}, "C7": {"Vzz_1e21_V_per_m2": 2.25, "asymmetry": 0.35}, "C8": {"Vzz_1e21_V_per_m2": 2.3, "asymmetry": 0.33}, "C9": {"Vzz_1e21_V_per_m2": 4.42, "asymmetry": 0.2}, "H1": {"Vzz_1e21_V_per_m2": 2.83, "asymmetry": 0.02, "isotope": "2H", "quadrupole_coupling_size_MHz": 0.196, "highest_NQR_line_MHz": 0.148}, "H2": {"Vzz_1e21_V_per_m2": 2.91, "asymmetry": 0.09, "isotope": "2H", "quadrupole_coupling_size_MHz": 0.201, "highest_NQR_line_MHz": 0.155}, "H3": {"Vzz_1e21_V_per_m2": 2.88, "asymmetry": 0.04, "isotope": "2H", "quadrupole_coupling_size_MHz": 0.199, "highest_NQR_line_MHz": 0.151}, "H4": {"Vzz_1e21_V_per_m2": 2.84, "asymmetry": 0.08, "isotope": "2H", "quadrupole_coupling_size_MHz": 0.196, "highest_NQR_line_MHz": 0.151}, "O": {"Vzz_1e21_V_per_m2": -16.7, "asymmetry": 0.09, "Vzz_axis": "at 90° to its shortest bond (to C)", "isotope": "17O", "quadrupole_coupling_size_MHz": 10.3, "highest_NQR_line_MHz": 3.1}, "S": {"Vzz_1e21_V_per_m2": 13.9, "asymmetry": 0.04, "isotope": "33S", "quadrupole_coupling_size_MHz": 23.2, "highest_NQR_line_MHz": 11.6}}}, "structure": {"cell": {"a": 6.242, "b": 5.319, "c": 18.718, "beta": 97.91}, "sites": [["C", "4e", 0.0353, 0.0563, 0.1167], ["C", "4e", 0.0452, 0.1754, 0.8566], ["C", "4e", 0.0893, 0.686, 0.4402], ["C", "4e", 0.1008, 0.7192, 0.1979], ["C", "4e", 0.2387, 0.1193, 0.152], ["C", "4e", 0.2505, 0.2648, 0.8869], ["C", "4e", 0.2886, 0.594, 0.4691], ["C", "4e", 0.3709, 0.1334, 0.9416], ["C", "4e", 0.4131, 0.7318, 0.5295], ["H", "4e", 0.0266, 0.6441, 0.9616], ["H", "4e", 0.0862, 0.5468, 0.2273], ["H", "4e", 0.3161, 0.0635, 0.3676], ["H", "4e", 0.3363, 0.2207, 0.6414], ["O", "4e", 0.3389, 0.5794, 0.0553], ["S", "4e", 0.3255, 0.6, 0.7149]], "relaxed_in": "r²SCAN+rVV10", "starting_structure": "a measured one from the Crystallography Open Database"}, "ground_state": {"method": "r²SCAN+rVV10", "program": "dft", "energy_above_hull_meV_per_atom": 233, "magnetic_order": "none"}, "notes_on_the_results": {"notes": ["Among the atoms of O, Vzz lies along 2 different directions.", "By Löwdin's projections, O's p orbital along the axis of Vzz holds 1.85 electrons, and the two across it 1.45 each on average. These counts move charge from anions to cations, so they compare only between sites with like neighbours, and to about 0.03 electron. In our tests such counts followed large changes of a gradient, but not always those of about 10%.", "The remaining notes are on the crystal's structure and ground state.", "In our tests on crystals of molecules, so narrow a gap in r²SCAN+rVV10 was typically 25 to 40% narrower than HSE06's, which may itself be too narrow."]}, "run_times": {"this_property": ["r²SCAN+rVV10 single point with electric field gradients (60 atoms, 60 k-points): 15 s on 16 vCPUs (AMD EPYC).", "r²SCAN+rVV10 single point (60 atoms, 60 k-points): 41 s on 16 vCPUs (Intel Xeon).", "Together these used 15 vCPU-minutes."]}}